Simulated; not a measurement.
{"formula": "MgCdTe2", "space_group": "Cm", "property": "point defect", "of": {"defect": "Cd vacancy", "site": ["Cd", "2a", 0.7504, 0, 0.2471]}, "method": {"name": "r²SCAN+rVV10 supercell at one k-point, searched from several starting structures in PBEsol, corrected for its size, and set against HSE06's band edges", "program": "VASP 6.6.1, with our DFT code for the band edges and the permittivity, and pydefect 0.10.1 for the correction", "known_error": "This sort of defect wasn't checked systematically, but donors' levels deeper than 0.1 eV were 0.4 eV from measured ones on average, and anion vacancies' 0.6 eV, and localised holes were up to 0.8 eV too deep; formation energies were 0.5 eV off for Schottky and Frenkel pairs, nearly all in halides, and a like calculation of neutral oxygen vacancies was 0.8 eV off."}, "notes": ["Charges from +4 to −2 were calculated, in a supercell of 48 atoms whose images lie 12.1 Å apart. There, at one mean-value k-point, away from Γ, VASP relaxed 37 defect structures with PBEsol, and then, with r²SCAN+rVV10, the best at each charge that the defect held. A relaxation stops, often at its first step in the second functional, once it is predicted to gain under 4 meV more in the first or 8 meV in the second, and that gain is counted. One that runs out of steps may have up to 50 meV left. The size correction (after Kumagai and Oba) uses a static permittivity of 8.6 to 8.7 by axis. Of two sites it is on the one that is lowest at a charge of −2, by 0.00 eV in PBEsol. Its other charges were started only there, and on another site its levels may differ.", "At a charge of 0 or above, the vacancy's holes can bond the anions around it in many ways. So further starting structures brought those anions together, or moved one towards the empty site. The most promising new structures, if any, were also relaxed in r²SCAN+rVV10, and count where it finds them clearly lower. A still lower one isn't ruled out.", "The remaining notes are on the crystal's structure and ground state.", "The gap in r²SCAN+rVV10 is typically 20 to 30% too narrow, by our tests.", "With spin–orbit coupling a gap in r²SCAN+rVV10 is usually too narrow, so it needn't be nearer the real one than the gap without."], "caution": "Some of these results are doubtful; see the notes after them.", "structure": {"cell": {"a": 15.197, "b": 4.586, "c": 7.92, "beta": 100.07}, "sites": [["Mg", "2a", 0, 0, 0], ["Mg", "2a", 0.2507, 0, 0.7508], ["Cd", "2a", 0.5011, 0, 0.5003], ["Cd", "2a", 0.7504, 0, 0.2471], ["Te", "2a", 0.065, 0, 0.6922], ["Te", "2a", 0.3123, 0, 0.4398], ["Te", "2a", 0.5613, 0, 0.1826], ["Te", "2a", 0.814, 0, 0.9322]], "relaxed_in": "r²SCAN+rVV10", "starting_structure": "a calculated one from the Alexandria database"}, "values": {"host_band_gap_eV": 2.39, "stable_charges": [2, -1, -2], "transition_levels": [{"charges": "+2/-1", "above_valence_band_eV": null, "below_conduction_band_eV": null}, {"charges": "-1/-2", "above_valence_band_eV": 1.18, "below_conduction_band_eV": 1.2, "kind": "hole localised at the defect"}], "formation_energy_with_fermi_level_at_valence_band_top_eV": {"+3": 1.75, "+2": 1.56, "0": 2.44, "-1": 2.58, "-2": 3.76}, "formation_energy_with_fermi_level_in_mid_gap_eV": 1.37, "growth_for_these_energies": {"favours_the_defect": "most", "chemical_potentials_from_elements_at_0_K_eV": {"Cd": -0.94}, "in_equilibrium_with": ["solid CdTe from the Materials Project", "solid MgTe from the Materials Project", "solid MgTe₂ from the Materials Project"]}, "opposite_growth": {"chemical_potentials_from_elements_at_0_K_eV": {"Cd": 0.0}, "in_equilibrium_with": ["elemental Cd"], "adds_to_formation_energy_eV": 0.94}, "unpaired_electrons": {"+2": 0, "-1": 1, "-2": 0}, "capture_of_a_carrier": {"charge_before": -1, "captures": "electron", "zero_phonon_line_eV": 1.21, "relaxation_energy_eV": 0.39, "mean_phonon_energy_meV": 23, "huang_rhys_factor": 17.0, "classical_barrier_to_nonradiative_capture_eV": 0.43, "emission_peak_if_radiative_eV": 0.82, "emission_width_at_300_K_eV": 0.34}}, "ground_state": {"method": "r²SCAN+rVV10", "program": "our DFT code", "energy_above_hull_meV_per_atom": 2, "magnetic_order": "none"}, "notes_on_the_results": {"notes": ["Aligned by the mean electrostatic potential, HSE06's valence-band top lies 0.25 eV below r²SCAN+rVV10's, and its conduction-band bottom 0.10 eV above r²SCAN+rVV10's, whose gap is 2.04 eV with the supercell's settings. These values leave out spin–orbit coupling, which narrows the ground state's gap by 0.25 eV. Unless it is said below, a deep level stays put while those edges move, so its depth changes by that edge's shift.", "The level (+2/−1) isn't settled, since if the localised hole comes out too deep, it comes out too near the valence band. The crossing (+2/−2) doesn't depend on that, and lies 0.55 eV above the valence-band top. At the level (−1/−2) the hole is localised on a single Te (one with 3 Mg neighbours). Its energy is taken from the orbital that it empties, in the distorted cell with that orbital filled, since r²SCAN would spread it out, and moves with the valence-band top from r²SCAN to HSE06.", "At a charge of −2, its 4 nearest Te (at first 2.83 Å away) move about 0.3 Å inwards. At a charge of +2, one Te atom nearby moves 3.5 Å, into the empty site, and then has 3 Te at 2.93 to 2.96 Å. At a charge of −1 the defect has the localised hole. 71% of its orbital is on one Te. The Te's 3 bonds to Mg, of 2.73 Å, lengthen by 0.10 Å. The Te moves 0.43 Å relative to those neighbours.", "At a charge of 0 it or the atoms near it can rearrange, but the best such structure that was found misses being stable by 0.20 eV where it comes nearest: its 4 nearest Te (at first 2.83 Å away) move by 0.2 to 0.6 Å inwards, and two Te have formed a bond of 2.82 Å.", "These energies put the crystal 2 meV per atom above its competing phases of other formulas, which is within the functional's error, so it is taken as level with them, which narrows the chemical potentials' range or fixes them.", "At a charge of −1 the defect can capture an electron from the conduction-band bottom, which frees 1.21 eV. The atoms then move, by 6.0 amu^½ Å in mass-weighted distance, and give 0.39 eV to phonons, so the emission peaks at 0.82 eV. Of that relaxation, 0.07 eV is the correction for the cell's size, mostly for the ions' polarisation beyond it. The motion and its forces are only those within the cell. By the forces that set off that motion, the phonons' mean energy is 23 meV, and so the Huang–Rhys factor is 17. That makes the band 0.22 eV wide at half its height in the cold, and 0.34 eV at 300 K. The two states' parabolas cross 0.43 eV up, which is the classical barrier to capture without light. Any error in HSE06's gap passes into these energies. Stiff modes rule the phonons' mean energy, so the Huang–Rhys factor is a lower bound. In our tests in GaN, this method's emission peaks were 0.15 to 0.9 eV too low.", "These numbers aren't settled, and are only for information. Counted from the valence-band top, the runs put the level (+2/−1) at 0.34 eV.", "With the Fermi level less than 0.51 eV below the conduction-band bottom its energy is below zero, so it would form until it had pushed the Fermi level back.", "At a charge of +2 it has in effect become Te on Cd's site beside a vacancy of Te. No barrier to that change was calculated, so a plain vacancy may persist, with other levels. Only the nearest neighbours are listed, so longer bonds may be left out."]}, "run_times": {"this_property": ["Our DFT code, r²SCAN single point, 2 runs (8 atoms): 9 s (36 k-points) and 25 s (128 k-points) on 4 vCPUs.", "Our DFT code, r²SCAN single point with band energies (8 atoms, 36 k-points, bands at 100 k-points): 13 s on 16 vCPUs (AMD EPYC).", "Our DFT code, r²SCAN single point with band energies, 4 runs (8 atoms): from 8 s (36 k-points, bands at 10 k-points) to 24 s (80 k-points, bands at 4 k-points) on 4 vCPUs (AMD EPYC), summing to 51 s.", "Our DFT code, HSE06 single point with band energies (8 atoms, 36 k-points, bands at 1 k-point): 64 s on 16 vCPUs (AMD EPYC).", "Our DFT code, r²SCAN DFPT Γ-point phonons, permittivity and Born charges with their ground state (8 atoms, 72 k-points, further k-points of its own for the field's response): 1.8 min on 16 vCPUs (AMD EPYC).", "pydefect, finite-size charge corrections, 40 runs: 2 to 4 s each on 4 vCPUs (AMD EPYC), summing to 1.8 min.", "Its runs, timed or not, include those on the perfect crystal, and any on an element, but not those behind its hull of competing phases."]}}